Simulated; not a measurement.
{"formula": "Cd4Te3Se", "space_group": "P-43m", "property": "core-level binding energy in X-ray photoemission", "of": {"line": "Cd 3d5/2"}, "method": {"name": "HSE06 without the valence electrons' spin–orbit coupling, with a core electron taken out of one atom in a supercell of 32 atoms, and the valence electrons relaxed (ΔSCF)", "program": "dft", "known_error": "In our tests without moments, this calculation in HSE06 put 15 measured lines of elements past Ti too low by 0.4 to 2.8 eV, so only differences between one element's crystals should be set against measurements."}, "notes": ["The hole leaves the supercell charged. The DFT code adds 0.28 eV for its periodic images, with the electrons' permittivity of 7.3 that it gives in r²SCAN.", "Counted from the valence band's top, an energy tells as much of that top as of the atom's charge, and a spectrum that is counted from the Fermi level would lie higher.", "If the valence band's top is mainly of the p states of Te, spin–orbit coupling would raise it, and the energy with it, by tenths of an eV.", "The energies are the calculation's own, with no measured line to set their scale. In the supercell, the DFT code's search for a lower state of the electrons was off. Satellites, vibrations and surfaces are left out.", "The remaining notes are on the crystal's structure and ground state.", "Without spin–orbit coupling, a narrow gap in r²SCAN+rVV10 of a compound of Sb, Te, Hg or Tl can be too wide as well as too narrow.", "With spin–orbit coupling a gap in r²SCAN+rVV10 is usually too narrow, so it needn't be nearer the real one than the gap without."], "values": {"binding_energy_from_the_valence_band_top_eV": 402.09, "counted_from": "the valence band's top"}, "structure": {"cell": {"a": 6.414}, "sites": [["Cd", "4e", 0.2409, 0.2409, 0.2409], ["Te", "3c", 0, 0.5, 0.5], ["Se", "1a", 0, 0, 0]], "relaxed_in": "r²SCAN+rVV10", "starting_structure": "an ordered model of a disordered alloy, made by putting other elements into a structure from the Materials Project or the Crystallography Open Database and relaxing it with the learned potential PET-OMat"}, "ground_state": {"method": "r²SCAN+rVV10", "program": "dft", "energy_above_hull_meV_per_atom": 11, "magnetic_order": "none"}, "notes_on_the_results": {"notes": ["The same calculation in plain r²SCAN gives 404.61 eV. Part of that difference is the core's own, and alike in all of the element's crystals."]}, "run_times": {"this_property": ["HSE06 single point (8 atoms, 32 k-points): 18 s on 16 vCPUs (AMD EPYC).", "r²SCAN DFPT permittivity and Born charges with their ground state (8 atoms, 128 k-points, 432-point k-mesh for the density and further k-points of its own for the field's response): 1.9 min on 16 vCPUs (AMD EPYC).", "pydefect, image-charge correction: 2 s on 4 vCPUs (AMD EPYC).", "HSE06 ΔSCF core-level binding energy from a ground state and a spin-polarised core-hole run (32 atoms, 2×2×2 k-mesh): 13 min on 32 vCPUs (AMD EPYC).", "r²SCAN+rVV10 single point (8 atoms, 32 k-points): 7 s on 4 vCPUs (AMD EPYC).", "r²SCAN single point (8 atoms, 32 k-points): 13 s on 4 vCPUs (AMD EPYC).", "r²SCAN ΔSCF core-level binding energy from a ground state and a spin-polarised core-hole run (32 atoms, 2×2×2 k-mesh): 43 s on 16 vCPUs (AMD EPYC).", "Together these used 7.6 vCPU-hours."]}}